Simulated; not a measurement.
{"formula": "RbVBP2O8(OH)", "space_group": "P2_1/c", "property": "a calculation that gave no result", "of": {"calculation": "magnetocrystalline anisotropy", "settings": {"functional": "r2SCAN", "self-consistent": false}}, "method": {"name": "magnetocrystalline anisotropy, for the crystal as relaxed in r²SCAN+U (U = 1 eV on V)", "program": "dft"}, "notes": ["The remaining notes are on the crystal's structure and ground state.", "In our tests on oxides, the gap in r²SCAN with a U missed measured ones by 0.5 eV on average, and was about as often too wide as too narrow.", "r²SCAN+U can choose the wrong magnetic order, or give one to a crystal that really has none."], "caution": "The crystal's structure or ground state is in some doubt; see the notes after the results.", "structure": {"cell": {"a": 9.43, "b": 8.344, "c": 9.708, "beta": 101.94}, "sites": [["Rb", "4e", 0.1886, 0.0999, 0.0644], ["V", "4e", 0.2096, 0.6511, 0.9382], ["H", "4e", 0.4016, 0.0807, 0.5082], ["B", "4e", 0.3341, 0.061, 0.6965], ["P", "4e", 0.0747, 0.5615, 0.2101], ["P", "4e", 0.4211, 0.7414, 0.721], ["O", "4e", 0.0741, 0.5148, 0.808], ["O", "4e", 0.0894, 0.6643, 0.0829], ["O", "4e", 0.1035, 0.6533, 0.3485], ["O", "4e", 0.1896, 0.0789, 0.7257], ["O", "4e", 0.315, 0.0527, 0.5409], ["O", "4e", 0.3513, 0.6314, 0.8128], ["O", "4e", 0.3595, 0.7162, 0.5653], ["O", "4e", 0.4128, 0.2071, 0.7488], ["O", "4e", 0.4112, 0.5806, 0.2649]], "relaxed_in": "r²SCAN+U (U = 1 eV on V)", "starting_structure": "a measured one from the Crystallography Open Database"}, "ground_state": {"method": "r²SCAN+U", "program": "dft", "energy_above_hull_meV_per_atom": 0, "magnetic_order": "ferromagnetic", "kind_of_order_is_decided_in_this_method": false}, "notes_on_the_results": {"notes": ["The anisotropy is not settled, since the spins' response to spin–orbit coupling comes out unstable. An unstable response may be the method's fault, or the calculated collinear order may be no minimum.", "The remaining notes are on the crystal's structure and ground state.", "The magnetic order is undecided, since the lowest states are too close to rank with confidence."]}, "run_times": {"this_calculation": ["r²SCAN single point with force-theorem magnetic anisotropy, stopped by an error, 3 runs (60 atoms, 18 k-points, spin-polarised): 2.5 to 5.8 min each on 16 vCPUs (AMD EPYC), summing to 13 min."]}}